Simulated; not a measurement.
{"material": "amorphous SiO₂/largely crystalline HfO₂ with an oxide layer of 50% Mg and 50% Po, at 10.9×10¹⁴ cations/cm²", "family": "thinner and thicker dipole layers between amorphous silica and largely crystalline hafnia", "design": {"dopant": "Mg", "codopant": "Po", "share": 50, "cations": 12}, "added_cations_1e14_per_cm2": {"Mg": 5.44, "Po": 5.44}, "method": "Learned potentials made this structure. NEP89 quenched the two films, and PET-MAD relaxed them, and then, with every mass set to 25 u, melted the middle of the stack at 5000 K, held it at 3200 K for 4.5 ps, cooled it to 1400 K in 9 ps and then to 100 K, and relaxed it. r²SCAN at 500 eV (PAW, Γ point, dipole correction) then relaxed it for up to 12 steps, towards 0.12 eV/Å. Atoms tagged 0 stayed where the potentials put them, and those tagged 2 moved as one body. The undoped stacks' and crystalline oxides' values were calculated beforehand in the DFT code, with the same PAW files. A threshold shift is the vacuum step of a blank, which is the same stack with a layer of HfO₂, less this stack's. The blank's layer has as many cations as this one. What HSE06 adds to the blank is taken from a blank with eight. No cell was tested for whether bonds still join the silica to the hafnia.", "check_against_measurements": "At this dose the method failed its check. With La, Al and Y, mean shifts from the blank were 0.37 V off, where predicting no shift gives 0.29, though the three came out in the measured order. From the stack with no layer, which wasn't the check's zero, they were 0.20 V off. The measured values were interpolated or scaled from other doses, and the other elements and quantities are unchecked at this one. Measured with Mg alone, in other stacks: −0.2 V (Ritzenthaler et al., ICICDT 2015) and −0.5 V (Sato et al., VLSI Symposium 2008), both at unknown doses. No measured shift was compared for Po.", "limits": "There is no silicon channel, gate metal or fixed charge, and the layer was put at the interface by hand. The potentials have no explicit long-range electrostatics. PET-MAD's energies favour large dipoles more than r²SCAN's do, so it probably exaggerates differences between layers. The slab's free faces can set its gap. The melt's height is fixed by an assumed volume for each oxide, which the added thickness mostly repeats.", "note": "This is one small glass. Its step scatters from glass to glass by 0.6 to 1.2 V, depending on the layer, so only the mean of many is a prediction. A state's shares are as the DFT code divides it among the atoms, and another division would give other shares.", "zero_of_the_shifts": "The blank only adds HfO₂ to HfO₂, which should shift nothing, yet its vacuum step lies 0.41 ± 0.05 V from that of the stack with no layer, for an unknown cause. So the zero of these shifts is unsure by about that much, and those from the blank were mostly more negative than the measured ones.", "threshold_shift_of_all_cells_V": {"mean": -0.661, "standard_error": 0.072, "cells": 127, "mean_from_the_stack_with_no_layer": -0.252}, "r2SCAN": {"vacuum_step_hafnia_less_silica_eV": -2.042, "slab_gap_eV": 2.843, "highest_filled_state_shares": {"Si": 0.03, "O": 0.95, "Hf": 0.0, "Po": 0.01, "Mg": 0.01}, "lowest_empty_state_shares": {"Si": 0.01, "O": 0.49, "Hf": 0.07, "Po": 0.43, "Mg": 0.01}, "threshold_shift_V": 0.107, "largest_force_left_eV_per_angstrom": 0.12, "dopants": {"Mg": {"effective_coordination_number": 4.73, "oxygen_bond_angstrom": 2.056, "share_of_its_oxygens_on_Si": 0.46, "share_of_its_oxygens_on_Hf": 0.58}, "Po": {"effective_coordination_number": 3.76, "oxygen_bond_angstrom": 2.073, "share_of_its_oxygens_on_Si": 0.68, "share_of_its_oxygens_on_Hf": 0.18}}, "Si_O_Si_bridges": 34, "oxygens_on_one_Si": 28, "O_O_bonds": 0}, "structure_from_the_learned_potentials": {"cell_angstrom": [10.5, 10.5, 30.0], "elements": "Si O Si Si Si O O Si O O Si O O O O O Si O Si O O O O Si O Si Si O O O O Si O O O Si Si Si O O O Si Si Si Si O Si O O O O O O Si O O Si O O O O O O O O O Si O O Si O O Hf Hf O O O O Hf O Hf O O O O O O O Hf O O O O Hf Hf O O O Hf Hf O O Hf Hf O O O Hf O O O O O O O Hf Hf O Hf O O O O O O O O Hf O Hf O Hf Hf O O Hf O Hf O Hf O Hf Hf O Po O Mg Mg O O O Po O O Mg O Mg O O O Po Po O O Po O O O O O Mg Po O Mg", "tags": "000101000001100001110101011000110100001110110110101011000011010011101011212221211122111211212222122122212211221122212211112211121211211221221111111111111111111111111111111111", "positions_angstrom": [[4.517, 4.554, 6.189], [3.075, 4.313, 6.882], [4.161, 9.939, 6.206], [9.181, 1.096, 17.81], [8.043, 7.101, 6.271], [4.285, 0.814, 10.216], [4.951, 3.144, 5.532], [3.866, 0.668, 8.687], [1.1, 3.578, 8.549], [8.564, 9.489, 8.637], [5.426, 1.963, 6.549], [9.449, 3.544, 13.117], [7.143, 7.209, 16.024], [9.339, 2.092, 8.277], [1.422, 2.11, 6.441], [8.844, 5.83, 5.675], [1.598, 0.598, 7.022], [7.991, 9.13, 14.214], [5.973, 7.082, 10.902], [0.221, 4.249, 17.21], [9.036, 8.365, 6.333], [6.561, 9.58, 16.477], [6.899, 2.22, 7.115], [7.698, 10.154, 12.978], [2.257, 0.732, 8.5], [7.787, 8.742, 15.806], [7.596, 9.672, 9.993], [7.51, 6.721, 7.769], [4.508, 1.939, 7.903], [8.569, 0.456, 6.38], [4.159, 3.029, 14.556], [0.871, 7.685, 14.02], [5.689, 4.797, 7.295], [5.199, 2.229, 12.316], [2.621, 10.382, 5.986], [6.006, 6.187, 8.068], [9.541, 4.578, 6.39], [8.461, 1.982, 6.896], [2.614, 2.87, 12.426], [5.748, 6.036, 9.639], [10.216, 7.136, 13.06], [9.264, 9.726, 7.17], [2.699, 1.836, 17.354], [3.808, 6.849, 13.027], [1.624, 3.633, 6.996], [0.918, 9.121, 14.728], [3.86, 2.2, 13.231], [5.227, 0.574, 5.734], [10.333, 10.469, 18.083], [0.638, 4.596, 6.131], [9.843, 3.72, 10.447], [5.017, 7.252, 7.347], [5.717, 1.142, 15.414], [2.126, 4.276, 13.082], [9.304, 4.631, 8.024], [4.519, 5.859, 5.198], [5.155, 7.275, 5.72], [0.322, 10.137, 7.215], [8.284, 9.747, 11.508], [6.994, 6.445, 11.958], [6.736, 7.377, 5.337], [2.401, 7.587, 13.377], [4.384, 8.617, 5.299], [4.37, 9.854, 7.845], [7.01, 3.558, 13.958], [7.576, 2.774, 11.431], [7.999, 2.726, 12.988], [8.979, 3.137, 5.874], [4.473, 7.257, 11.592], [10.008, 3.449, 8.909], [2.021, 2.182, 18.908], [9.237, 8.742, 16.451], [3.758, 2.876, 23.282], [1.986, 6.32, 20.663], [9.001, 1.465, 22.797], [3.76, 1.503, 24.757], [2.01, 3.994, 22.98], [3.846, 0.106, 20.952], [0.259, 2.879, 23.278], [7.242, 2.597, 20.994], [5.653, 1.069, 20.789], [0.147, 0.082, 20.844], [5.506, 1.465, 22.796], [3.756, 6.763, 24.727], [3.858, 0.704, 17.467], [0.343, 7.8, 21.147], [5.836, 7.576, 19.056], [2.013, 9.25, 22.968], [5.572, 6.338, 20.646], [1.558, 1.514, 16.287], [7.258, 4.324, 24.801], [8.884, 4.939, 18.992], [3.755, 4.321, 24.802], [0.261, 8.134, 23.248], [5.506, 5.472, 24.366], [9.007, 3.991, 22.986], [7.388, 10.461, 20.884], [3.764, 9.56, 24.786], [9.011, 0.209, 24.374], [0.3, 9.125, 19.551], [5.506, 3.991, 22.99], [0.26, 4.324, 24.795], [7.261, 8.13, 23.253], [3.773, 3.761, 19.384], [0.257, 6.763, 24.72], [5.504, 6.718, 22.774], [3.613, 2.647, 21.102], [7.157, 3.646, 19.197], [5.515, 9.248, 22.971], [2.01, 6.723, 22.77], [9.223, 2.284, 18.97], [7.243, 5.252, 20.82], [7.255, 1.506, 24.758], [0.262, 9.561, 24.786], [0.26, 1.505, 24.747], [7.286, 9.042, 19.479], [3.762, 8.131, 23.25], [7.255, 6.764, 24.729], [5.948, 0.925, 17.434], [3.733, 7.824, 20.974], [6.911, 0.62, 9.736], [5.567, 10.161, 19.151], [9.002, 6.72, 22.771], [7.265, 9.56, 24.792], [7.819, 0.31, 18.273], [3.815, 5.318, 20.828], [9.031, 7.953, 19.245], [2.01, 5.472, 24.359], [0.152, 5.314, 20.796], [7.256, 2.877, 23.283], [0.418, 2.651, 21.056], [8.931, 6.403, 20.654], [9.008, 5.471, 24.361], [3.48, 0.64, 13.575], [7.251, 7.802, 21.151], [5.513, 0.209, 24.375], [2.014, 1.467, 22.795], [0.214, 3.822, 19.343], [9.01, 9.248, 22.969], [2.014, 0.209, 24.372], [1.721, 7.514, 18.944], [1.985, 1.128, 20.709], [3.861, 9.128, 19.434], [8.708, 4.995, 15.388], [6.768, 5.868, 14.334], [4.932, 7.215, 14.169], [5.923, 3.119, 15.485], [3.335, 4.436, 15.62], [1.572, 4.056, 14.575], [6.049, 10.107, 12.9], [5.576, 5.072, 15.805], [9.686, 5.23, 11.909], [5.507, 4.894, 18.945], [0.816, 6.599, 15.376], [5.313, 6.626, 17.177], [1.172, 5.033, 12.018], [0.279, 2.963, 15.645], [6.53, 8.443, 10.144], [8.208, 1.152, 13.4], [3.488, 3.289, 17.284], [4.85, 10.002, 14.54], [9.688, 6.002, 16.73], [6.871, 2.754, 17.316], [2.007, 4.785, 19.263], [5.853, 2.254, 10.406], [3.311, 6.081, 16.737], [4.06, 8.416, 17.483], [5.394, 2.267, 19.208], [3.462, 5.26, 13.184], [2.103, 10.01, 19.315], [9.014, 1.307, 20.869], [2.245, 7.731, 16.843], [9.408, 1.509, 16.275], [0.094, 10.336, 15.972]]}, "structure_after_r2SCAN": {"cell_angstrom": [10.5, 10.5, 30.0], "elements": "Si O Si Si Si O O Si O O Si O O O O O Si O Si O O O O Si O Si Si O O O O Si O O O Si Si Si O O O Si Si Si Si O Si O O O O O O Si O O Si O O O O O O O O O Si O O Si O O Hf Hf O O O O Hf O Hf O O O O O O O Hf O O O O Hf Hf O O O Hf Hf O O Hf Hf O O O Hf O O O O O O O Hf Hf O Hf O O O O O O O O Hf O Hf O Hf Hf O O Hf O Hf O Hf O Hf Hf O Po O Mg Mg O O O Po O O Mg O Mg O O O Po Po O O Po O O O O O Mg Po O Mg", "tags": "000101000001100001110101011000110100001110110110101011000011010011101011212221211122111211212222122122212211221122212211112211121211211221221111111111111111111111111111111111", "positions_angstrom": [[4.517, 4.554, 6.189], [3.075, 4.313, 6.882], [4.161, 9.939, 6.206], [9.549, 1.07, 17.686], [8.043, 7.101, 6.271], [4.3, 0.848, 10.208], [4.951, 3.144, 5.532], [3.866, 0.668, 8.687], [1.1, 3.578, 8.549], [8.564, 9.489, 8.637], [5.426, 1.963, 6.549], [9.759, 3.271, 13.078], [7.462, 7.132, 15.974], [9.339, 2.092, 8.277], [1.422, 2.11, 6.441], [8.844, 5.83, 5.675], [1.598, 0.598, 7.022], [8.234, 8.978, 14.116], [6.098, 6.998, 10.89], [0.542, 4.208, 17.07], [9.036, 8.365, 6.333], [6.875, 9.515, 16.406], [6.899, 2.22, 7.115], [7.869, 10.052, 12.944], [2.257, 0.732, 8.5], [8.087, 8.663, 15.73], [7.662, 9.618, 9.996], [7.51, 6.721, 7.769], [4.508, 1.939, 7.903], [8.569, 0.456, 6.38], [4.438, 2.946, 14.511], [1.119, 7.647, 13.984], [5.689, 4.797, 7.295], [5.46, 2.039, 12.321], [2.621, 10.382, 5.986], [6.006, 6.187, 8.068], [9.541, 4.578, 6.39], [8.461, 1.982, 6.896], [2.911, 2.798, 12.371], [5.793, 5.978, 9.639], [10.493, 7.051, 13.029], [9.264, 9.726, 7.17], [3.072, 1.797, 17.212], [4.07, 6.804, 13.026], [1.624, 3.633, 6.996], [1.173, 9.106, 14.622], [4.108, 2.086, 13.211], [5.227, 0.574, 5.734], [10.701, 10.44, 17.957], [0.638, 4.596, 6.131], [9.879, 3.784, 10.44], [5.017, 7.252, 7.347], [6.092, 1.084, 15.287], [2.439, 4.218, 12.998], [9.304, 4.631, 8.024], [4.519, 5.859, 5.198], [5.155, 7.275, 5.72], [0.322, 10.137, 7.215], [8.43, 9.711, 11.456], [7.088, 6.29, 11.94], [6.736, 7.377, 5.337], [2.677, 7.502, 13.442], [4.384, 8.617, 5.299], [4.37, 9.854, 7.845], [7.29, 3.574, 13.786], [7.786, 2.596, 11.344], [8.24, 2.591, 12.89], [8.979, 3.137, 5.874], [4.629, 7.263, 11.579], [10.008, 3.449, 8.909], [2.42, 2.098, 18.776], [9.543, 8.716, 16.349], [4.158, 2.795, 23.13], [2.363, 6.252, 20.512], [9.401, 1.384, 22.645], [4.16, 1.423, 24.605], [2.411, 3.913, 22.828], [4.243, 0.022, 20.804], [0.659, 2.799, 23.126], [7.633, 2.528, 20.853], [6.048, 1.015, 20.644], [0.545, 0.008, 20.704], [5.907, 1.385, 22.644], [4.156, 6.683, 24.576], [4.238, 0.665, 17.274], [0.743, 7.734, 20.987], [6.176, 7.546, 18.93], [2.413, 9.17, 22.816], [5.95, 6.271, 20.506], [1.908, 1.503, 16.166], [7.659, 4.244, 24.649], [9.253, 4.899, 18.866], [4.155, 4.241, 24.651], [0.662, 8.053, 23.097], [5.907, 5.391, 24.214], [9.407, 3.91, 22.834], [7.782, 10.39, 20.73], [4.164, 9.479, 24.635], [9.412, 0.129, 24.222], [0.68, 9.064, 19.396], [5.906, 3.911, 22.839], [0.661, 4.244, 24.643], [7.661, 8.05, 23.101], [4.167, 3.7, 19.259], [0.658, 6.683, 24.568], [5.904, 6.638, 22.622], [4.025, 2.557, 20.956], [7.548, 3.605, 19.075], [5.916, 9.168, 22.819], [2.411, 6.643, 22.618], [9.596, 2.254, 18.838], [7.625, 5.186, 20.69], [7.656, 1.425, 24.606], [0.663, 9.481, 24.635], [0.661, 1.424, 24.596], [7.664, 8.986, 19.32], [4.163, 8.051, 23.098], [7.656, 6.684, 24.577], [6.336, 0.913, 17.308], [4.1, 7.742, 20.809], [6.891, 0.513, 9.739], [5.959, 10.134, 19.006], [9.403, 6.64, 22.619], [7.665, 9.48, 24.64], [8.191, 0.286, 18.141], [4.198, 5.245, 20.698], [9.406, 7.905, 19.101], [2.41, 5.391, 24.207], [0.531, 5.25, 20.655], [7.656, 2.797, 23.132], [0.817, 2.578, 20.9], [9.31, 6.347, 20.512], [9.408, 5.391, 24.209], [3.7, 0.55, 13.611], [7.635, 7.734, 20.99], [5.914, 0.129, 24.223], [2.414, 1.387, 22.643], [0.602, 3.773, 19.214], [9.411, 9.168, 22.817], [2.414, 0.129, 24.221], [1.985, 7.396, 18.726], [2.378, 1.038, 20.564], [4.285, 9.072, 19.298], [9.09, 5.017, 15.132], [7.06, 5.83, 14.226], [5.212, 7.178, 14.138], [6.248, 3.078, 15.342], [3.657, 4.394, 15.534], [1.877, 4.053, 14.492], [6.228, 9.944, 12.9], [5.891, 5.01, 15.68], [9.951, 5.072, 12.03], [5.894, 4.852, 18.819], [1.085, 6.598, 15.367], [5.658, 6.598, 17.026], [1.428, 4.915, 11.94], [0.591, 2.916, 15.5], [6.666, 8.348, 10.169], [8.358, 1.038, 13.405], [3.863, 3.252, 17.177], [5.098, 9.972, 14.568], [9.99, 5.922, 16.602], [7.249, 2.741, 17.166], [2.394, 4.717, 19.128], [5.964, 2.166, 10.398], [3.641, 6.038, 16.624], [4.417, 8.38, 17.337], [5.792, 2.223, 19.065], [3.777, 5.197, 13.099], [2.498, 9.905, 19.16], [9.411, 1.231, 20.727], [2.623, 7.691, 16.717], [9.752, 1.48, 16.152], [0.41, 10.316, 15.855]]}, "run_times": ["melt and quench of 2 cells with the learned potential PET-MAD, 64 runs (174 atoms): 2,159 to 5,844 s each on 4 vCPUs (AMD EPYC, Intel Xeon).", "r²SCAN relaxation, 128 runs (174 atoms): 508 to 2,954 s each on 16 vCPUs (AMD EPYC, Intel Xeon).", "HSE06 single point, 4 runs (174 atoms): 959 to 1,443 s each on 16 vCPUs (AMD EPYC)."]}